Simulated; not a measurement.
{"title": "The residual resistivity of Al3Sc (L12) with Re on sites of Al, 2.9 for each 100 of all its sites, which is 4% of its Al sites", "composition, at.%": {"Sc": 25.0, "Al": 72.1, "Re": 2.9}, "the perfect crystal": "Al3Sc (L12), Pm-3m (221)", "series": ["The residual resistivity of Al3Sc (L12) with Re on sites of Al", "The residual resistivity of Al3Sc (L12) with defects, about 3 for each 100 of all the crystal's sites", "The residual resistivity of aluminides with Re on sites of Al, about 3 for each 100 of all the crystal's sites"], "method": "The Kubo–Greenwood formula, summed by our own script on the levels and velocities of plane-wave PAW DFT in VASP 6.6.1, in r²SCAN, PBEsol and LDA, all on structures that PBEsol relaxed at 400 eV on 2×2×2 k-points. Each method has one self-consistent run on each cell, on 8 other inequivalent k-points, at 400 eV, with a Gaussian smearing of 0.1 eV and the PBE PAW datasets Al, Sc_sv and Re. The runs have no spin, and no moments were tried. A periodic cell conducts perfectly by itself, so each one's conductivity, as a mean over directions, was summed with an added scattering rate η of 0.1 to 0.5 eV (a Lorentzian's half width), and fitted to 1/(ρ + aη) + cη. The result is the cells' mean ρ, and the extrapolation is our own. The atoms are at rest, so it leaves out phonons, as well as grain boundaries, surfaces, spin–orbit coupling and localisation beyond the cell.", "structures found by": "Three supercells of different shapes each had 52 Sc and 156 Al sites. In each, 6 random Al atoms were replaced by Re. Each cell was shaken and relaxed on the learned potential PET-MAD, and PBEsol then relaxed its atoms and its cell. The disorder is frozen in, and wasn't annealed. We didn't calculate whether the crystal would hold so much, or would hold it in this form, so a real film may instead have other defects, clusters or a second phase.", "our tests": "We compared about 680 of our results with about 3 defects for each 100 sites, in PBEsol, with the dilute limit by another method and program, which they needn't match exactly. In hosts with ample carriers, about 530 defects with no spin gave a median of 0.99 times that limit, with four fifths between 0.78 and 1.22 times, and all between 0.3 and 2.5. Another 70 weak scatterers, whose limit is under 5 µΩ·cm, gave 0.8 to 2.3 times, and 34 that were run with spin 0.2 to 1.9. In semimetals and other hosts with few carriers, 46 gave 0.1 to 3.3 times. That leaves out the cases that we call unresolved and ten whose guests lay in another place, and no larger amount was compared. The functionals share these errors, so their spread is no bound on them.", "lab check": "This method narrowly passed its lab check on crystals. r²SCAN (or PBEsol, for three with moments) was off by a factor of 1.32 on average, where our limit for passing is 1.35, against the measured residual resistivities of 21 crystals with 2 to 26% of vacancies or solutes. It gave 0.6 to 1.3 times the measured value, but 3.5 times for one nitride whose perfect crystal is unstable. It put in the right order all ten pairs that differ only in amount, and whose measured values differ by over 20%. None had interstitials or exchanged atoms, and none was of NiAl, TiN, Ru, Mo, Rh or Ir.", "results": {"r²SCAN": {"the residual resistivity, in µΩ·cm": 70.7, "the same from each cell alone, µΩ·cm": [57.7, 71.7, 82.6], "the same from η of 0.2 to 0.6 eV, µΩ·cm": 73.9, "the same for the perfect crystal, which should give zero, µΩ·cm": 0.2, "states at the Fermi level, per eV and atom": 0.35, "the perfect crystal's states there": 0.29}, "PBEsol": {"the residual resistivity, in µΩ·cm": 71.8, "the same from each cell alone, µΩ·cm": [59.3, 72.7, 83.2], "the same from η of 0.2 to 0.6 eV, µΩ·cm": 75.1, "the same for the perfect crystal, which should give zero, µΩ·cm": 0.3, "states at the Fermi level, per eV and atom": 0.37, "the perfect crystal's states there": 0.31}, "LDA": {"the residual resistivity, in µΩ·cm": 72.4, "the same from each cell alone, µΩ·cm": [60.1, 73.4, 83.8], "the same from η of 0.2 to 0.6 eV, µΩ·cm": 75.8, "the same for the perfect crystal, which should give zero, µΩ·cm": 0.3, "states at the Fermi level, per eV and atom": 0.37, "the perfect crystal's states there": 0.31}}, "the methods' range, as % of their mean": 2, "the resistivity over the number of defects for each 100 of all the sites, µΩ·cm": {"r²SCAN": 25, "PBEsol": 25, "LDA": 25}, "each element's rough share of the states at the Fermi level within the atoms' spheres, in r²SCAN, %": {"Sc": 58, "Al": 25, "Re": 17}, "the relaxed cells, in PBEsol": {"density, g/cm³": 3.56, "the perfect crystal's density, g/cm³": 3.09, "swelling over the perfect crystal with as many sites, % by volume (unsure by 0.5 points or more)": -0.6, "the largest principal strain of any cell against the perfect crystal, at equal volumes, % (unsure by up to 2 points)": 0.3, "rms move of the atoms from their sites, Å": 0.06, "shortest and typical distance from an atom of the first element to the nearest of the second, Å": {"Re–Re": [2.8, 5.15], "Re–Sc": [2.82, 2.86], "Re–Al": [2.72, 2.75], "Sc–Sc": [4.01, 4.05], "Sc–Al": [2.79, 2.86], "Al–Al": [2.68, 2.86]}}, "the first cell": {"vectors, Å": [[-0.003, 8.122, -12.237], [0.001, 12.195, 8.165], [16.236, -0.001, 0.003]], "atoms, Å": [["Al", 16.23, 10.16, -10.2], ["Al", 2.03, 8.14, -10.19], ["Al", 2.03, 2.03, 0.0], ["Al", 16.23, 6.12, -2.05], ["Al", 2.02, 4.05, -2.04], ["Al", 2.02, 6.1, -4.08], ["Al", 16.22, 6.13, 2.04], ["Al", 2.03, 4.07, 2.03], ["Al", 2.02, 6.09, 0.0], ["Al", 0.01, 10.18, -6.13], ["Al", 2.03, 8.12, -6.12], ["Al", 2.03, 10.18, -8.16], ["Al", 0.0, 10.16, -1.95], ["Al", 1.99, 8.24, -1.99], ["Al", 2.01, 10.15, -4.08], ["Al", 16.17, 10.16, 2.01], ["Al", 1.99, 8.27, 1.98], ["Al", 16.15, 10.14, 6.09], ["Al", 2.02, 16.16, -6.05], ["Al", 2.04, 10.15, 4.12], ["Al", 0.08, 14.23, -6.07], ["Al", 2.03, 12.3, -6.07], ["Al", 2.02, 6.12, 4.06], ["Al", 1.95, 12.24, -2.02], ["Al", 16.22, 14.2, 2.08], ["Al", 2.0, 12.07, 2.0], ["Al", 1.96, 14.23, -0.05], ["Al", 16.21, 2.02, -2.03], ["Al", 2.02, 12.17, 6.14], ["Al", 2.02, 14.21, 4.1], ["Al", 0.01, 18.29, -2.03], ["Al", 1.98, 16.09, -2.07], ["Al", 2.02, 18.29, -4.06], ["Al", 16.23, 6.09, -6.12], ["Al", 2.03, 16.24, 2.05], ["Al", 2.03, 6.08, -8.16], ["Al", 4.06, 10.16, -10.2], ["Al", 6.08, 8.12, -10.2], ["Al", 6.09, 2.03, 0.0], ["Al", 4.03, 6.12, -2.04], ["Al", 6.09, 4.07, -2.04], ["Al", 6.09, 6.1, -4.08], ["Al", 4.04, 6.12, 2.03], ["Al", 6.09, 4.08, 2.03], ["Al", 6.09, 6.12, 0.0], ["Al", 4.03, 10.18, -6.12], ["Al", 6.08, 8.13, -6.12], ["Al", 6.08, 10.17, -8.16], ["Al", 3.91, 10.18, -1.97], ["Al", 6.08, 8.18, -2.03], ["Al", 6.08, 10.17, -4.07], ["Al", 3.96, 10.16, 1.98], ["Al", 6.09, 8.17, 2.04], ["Al", 6.09, 10.16, 0.0], ["Al", 4.05, 10.14, 6.14], ["Al", 6.07, 16.23, -6.1], ["Al", 6.09, 10.15, 4.08], ["Al", 3.96, 14.22, -6.04], ["Al", 6.07, 12.21, -6.11], ["Al", 6.08, 6.11, 4.08], ["Al", 3.97, 14.19, -2.08], ["Al", 6.08, 12.16, -2.03], ["Al", 6.1, 14.21, -4.06], ["Al", 4.03, 14.2, 2.05], ["Al", 6.09, 12.14, 2.05], ["Al", 6.08, 14.19, 0.02], ["Al", 4.06, 2.03, -2.04], ["Al", 6.09, 12.19, 6.13], ["Al", 6.09, 14.22, 4.09], ["Al", 4.03, 18.27, -2.02], ["Al", 6.08, 16.22, -2.02], ["Al", 6.08, 18.27, -4.07], ["Al", 4.06, 6.09, -6.11], ["Al", 6.09, 16.25, 2.05], ["Al", 6.08, 6.08, -8.15], ["Al", 8.12, 10.16, -10.2], ["Al", 10.14, 8.11, -10.19], ["Al", 10.15, 2.03, 0.0], ["Al", 8.14, 6.12, -2.04], ["Al", 10.16, 4.05, -2.04], ["Al", 10.15, 6.11, -4.08], ["Al", 8.14, 6.12, 2.04], ["Al", 10.15, 4.07, 2.04], ["Al", 10.16, 6.09, 0.0], ["Al", 8.11, 10.17, -6.12], ["Al", 10.14, 8.13, -6.12], ["Al", 10.14, 10.16, -8.16], ["Al", 8.23, 10.16, -1.97], ["Al", 10.19, 8.26, -1.98], ["Al", 10.17, 10.16, -4.09], ["Al", 8.21, 10.16, 1.99], ["Al", 10.19, 8.26, 1.99], ["Al", 8.11, 10.15, 6.13], ["Al", 10.16, 16.26, -6.11], ["Al", 10.15, 10.16, 4.11], ["Al", 8.12, 14.22, -6.11], ["Al", 10.15, 12.2, -6.12], ["Al", 10.15, 6.12, 4.08], ["Al", 8.14, 14.2, -2.03], ["Al", 10.18, 12.07, -1.98], ["Al", 10.15, 14.21, -4.07], ["Al", 8.14, 14.2, 2.05], ["Al", 10.18, 12.06, 2.0], ["Al", 10.15, 14.22, 0.02], ["Al", 8.12, 2.03, -2.03], ["Al", 10.16, 12.17, 6.13], ["Al", 10.16, 14.21, 4.09], ["Al", 8.11, 18.28, -2.03], ["Al", 10.15, 16.25, -2.02], ["Al", 10.16, 18.28, -4.07], ["Al", 8.11, 6.09, -6.12], ["Al", 10.15, 4.06, -6.11], ["Al", 10.14, 6.09, -8.15], ["Al", 12.18, 10.16, -10.19], ["Al", 14.21, 8.13, -10.19], ["Al", 14.2, 2.02, 0.0], ["Al", 12.18, 6.12, -2.05], ["Al", 14.2, 4.06, -2.04], ["Al", 14.21, 6.1, -4.08], ["Al", 12.2, 6.13, 2.05], ["Al", 14.21, 4.06, 2.04], ["Al", 14.2, 6.08, -0.01], ["Al", 12.18, 10.17, -6.12], ["Al", 14.21, 8.13, -6.13], ["Al", 14.21, 10.16, -8.16], ["Al", 12.21, 10.18, -1.95], ["Al", 14.21, 8.26, -2.01], ["Al", 14.21, 10.18, -4.08], ["Al", 12.25, 10.16, 2.01], ["Al", 14.21, 8.33, 2.06], ["Al", 12.28, 10.15, 6.08], ["Al", 14.22, 16.31, -6.15], ["Al", 12.21, 14.24, -6.1], ["Al", 14.22, 12.23, -6.11], ["Al", 14.22, 6.1, 4.08], ["Al", 12.16, 14.2, -2.04], ["Al", 14.27, 12.17, -1.99], ["Al", 14.24, 14.2, -3.94], ["Al", 12.21, 14.2, 2.05], ["Al", 14.21, 12.01, 2.06], ["Al", 14.27, 14.24, -0.12], ["Al", 12.2, 2.01, -2.03], ["Al", 14.21, 12.09, 6.08], ["Al", 14.21, 14.23, 4.1], ["Al", 12.18, 18.27, -2.02], ["Al", 14.26, 16.15, -2.02], ["Al", 14.21, 18.26, -4.03], ["Al", 12.18, 6.09, -6.12], ["Al", 14.21, 16.25, 2.04], ["Al", 14.21, 6.07, -8.17], ["Sc", 16.23, 8.12, -12.22], ["Sc", 16.23, 4.06, -4.07], ["Sc", 16.23, 4.06, 0.0], ["Sc", 0.01, 8.13, -8.16], ["Sc", 16.23, 8.13, -4.1], ["Sc", 16.21, 8.12, 0.0], ["Sc", 16.23, 8.14, 4.08], ["Sc", 0.0, 12.2, -8.18], ["Sc", 16.23, 12.2, -4.08], ["Sc", 16.22, 12.2, 0.0], ["Sc", 16.23, 12.17, 4.11], ["Sc", 0.0, 16.24, -4.06], ["Sc", 0.01, 16.25, 0.01], ["Sc", 4.05, 20.31, -4.07], ["Sc", 4.05, 4.06, -4.08], ["Sc", 4.06, 4.07, 0.0], ["Sc", 4.05, 8.12, -8.16], ["Sc", 4.05, 8.14, -4.07], ["Sc", 4.04, 8.15, 0.0], ["Sc", 4.06, 8.14, 4.07], ["Sc", 4.06, 12.21, -8.18], ["Sc", 4.04, 12.18, -4.06], ["Sc", 4.03, 12.18, 0.01], ["Sc", 4.06, 12.17, 4.09], ["Sc", 4.04, 16.24, -4.05], ["Sc", 4.06, 16.24, 0.02], ["Sc", 8.12, 20.31, -4.07], ["Sc", 8.12, 4.06, -4.07], ["Sc", 8.12, 4.07, 0.0], ["Sc", 8.11, 8.13, -8.16], ["Sc", 8.12, 8.14, -4.07], ["Sc", 8.14, 8.14, 0.0], ["Sc", 8.11, 8.13, 4.09], ["Sc", 8.11, 12.21, -8.17], ["Sc", 8.12, 12.18, -4.07], ["Sc", 8.13, 12.18, 0.01], ["Sc", 8.12, 12.18, 4.09], ["Sc", 8.12, 16.24, -4.06], ["Sc", 8.11, 16.24, 0.02], ["Sc", 12.18, 20.3, -4.06], ["Sc", 12.18, 4.06, -4.08], ["Sc", 12.18, 4.06, 0.0], ["Sc", 12.18, 8.12, -8.16], ["Sc", 12.19, 8.14, -4.1], ["Sc", 12.2, 8.12, 0.0], ["Sc", 12.19, 8.14, 4.1], ["Sc", 12.18, 12.21, -8.16], ["Sc", 12.18, 12.19, -4.09], ["Sc", 12.2, 12.2, 0.01], ["Sc", 12.18, 12.18, 4.09], ["Sc", 12.18, 16.24, -4.05], ["Sc", 12.17, 16.24, 0.01], ["Re", 1.97, 10.18, -0.01], ["Re", 0.02, 14.21, -2.06], ["Re", 1.99, 14.2, -4.05], ["Re", 10.2, 10.16, 0.01], ["Re", 14.23, 10.18, -0.03], ["Re", 14.21, 10.16, 4.11]]}, "run_times": ["relaxations with the learned potential PET-MAD, and not DFT, 4 runs (208 atoms): 22 to 47 s each on 4 vCPUs (AMD EPYC, Intel Xeon).", "PBEsol relaxation, in VASP, 4 runs (208 atoms): 578 to 3,246 s each on 32 vCPUs (AMD EPYC, Intel Xeon).", "r²SCAN single point with optical matrix elements, in VASP, 6 runs (208 atoms): 1,644 to 6,519 s each on 32 vCPUs (AMD EPYC, Intel Xeon).", "PBEsol single point with optical matrix elements, in VASP, 6 runs (208 atoms): 1,026 to 3,201 s each on 32 vCPUs (AMD EPYC, Intel Xeon).", "LDA single point with optical matrix elements, in VASP, 6 runs (208 atoms): 1,323 to 2,640 s each on 32 vCPUs (AMD EPYC, Intel Xeon)."]}